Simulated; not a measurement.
{"material": "Cr₂N on Ga₂AsSb(110)", "family": "metallic compounds on III–V and II–VI semiconductors", "design": {"semiconductor": "Ga2AsSb", "face": "(110)", "contact": "Cr2N"}, "method": "Our DFT code. The contact is strained by up to 7% to fit the semiconductor's face, in up to eight orientations. For each, the learned potential PET-MAD searches where the two crystals end and how their outer atoms lie. Cells are ranked by its interface energy plus its energy for straining 1 nm of the contact. The lowest four, of those within 0.4 J/m² of the lowest, are relaxed in r²SCAN with PAW at 480 eV. Each alternates semiconductor and contact, with no vacuum and two interfaces, which are searched separately. Unless the face is polar, its barrier is the mean of the two. The electrostatic potential in the semiconductor's middle places the bulk's HSE06 band edges against r²SCAN's Fermi level, and the result is the mean over the cells. A cell's k-mesh is shifted to leave out the zone's centre and its other high-symmetry points, so that r²SCAN's narrow gap holds the Fermi level back less. VASP supplied the edges' small steps from the k-mesh to the true extrema, and the valence edge's rise by spin–orbit coupling.", "check_against_measurements": {"summary": "This method failed its comparison with measurements on such contacts. Against 47 published barriers of cleanly laid contacts on III–V crystals, nearly all pure metals and two on an antimony-covered face, it was 0.30 eV off (root mean square), and 0.19 eV too low on average. The difference between two contacts on one crystal was 0.22 eV off, which is worse than the 0.17 eV of predicting none, though the difference between two semiconductors under one metal did beat that. These compounds, the ordered alloys and interface energies are unchecked. So these values are this method's, and aren't known to be a real contact's.", "properties": {}}, "no_result": "1 of its 1 cells gave no result, as their electrons didn't reach self-consistency, their distances or energies were impossible, or their runs were lost.", "run_times": ["structure search with the learned potential PET-MAD (243 atoms): 1,603 s on 16 vCPUs (AMD EPYC)."]}